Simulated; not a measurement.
{"formula": "VNi6Rh2", "space_group": "C2/m", "property": "orbital make-up of the electronic states", "method": {"name": "r²SCAN, with Löwdin's projections of the states", "program": "our DFT code", "known_error": "In our tests on 61 crystals, our DFT code and VASP agreed within 0.05 eV on a centre and 1 point on a share nine times in ten, but another choice of orbitals often changes a share by 10 to 60% of itself, and typically moves a centre by 0.1 eV, or by 0.3 for an early metal's d and 0.7 for a metal's p."}, "notes": ["Our DFT code projects the states on free atoms' orbitals, made orthogonal by Löwdin's method, and our own script averages over energy, so counts and shares are approximate.", "A shell's centre is the mean energy of the middle 80% of its filled states, over all its element's atoms, and its marks are the means around their 10% and 90% points. Its count includes its share of the bonds, so a formally empty shell has one too.", "Energies are from the Fermi level, and states are counted down to −12 eV, or −17 for V 3d. A shell may have gaps between its marks, so its centre is a mean and needn't be a level. Weight in a distant band can pull a mark far out, and the centre too.", "Densities of states are of both spins, and are converged to about 5%, except beside narrow peaks and in dips. Those at the Fermi level are averaged over about 0.1 eV, so beside a steep edge they take in its tail.", "The rest of the states lies in shells that aren't named, such as most elements' outer s, or in no orbital, as between the atoms. Most metals' empty p shells aren't projected on, so their neighbours' counts and shares take in part of that weight.", "The remaining notes are on the crystal's structure and ground state.", "r²SCAN can give a metal moments that are too large, or that the real one lacks, and can choose the wrong order."], "values": {"filled_shells": {"V 3d": {"electrons_per_atom": 3.8, "centre_eV": -2.68, "lower_mark_eV": -5.0, "upper_mark_eV": -0.6}, "Ni 3d": {"electrons_per_atom": 8.8, "centre_eV": -2.19, "lower_mark_eV": -4.2, "upper_mark_eV": -0.7}, "Rh 4d": {"electrons_per_atom": 8.3, "centre_eV": -3.26, "lower_mark_eV": -5.2, "upper_mark_eV": -0.8}}, "states_at_the_fermi_level_per_eV_per_atom": 0.82, "mean_states_per_eV_per_atom_in_ranges_from_the_fermi_level": {"−1.5 to 0 eV": 1.67, "−0.3 to 0 eV": 0.94, "0 to 0.3 eV": 0.9, "0 to 1.5 eV": 0.89}, "shares_at_the_fermi_level_percent": {"Ni 3d": 66, "Rh 4d": 15, "V 3d": 9, "the rest": 10}, "states_at_the_fermi_level_per_eV_per_atom_of_its_element": {"V 3d": 0.67, "Ni 3d": 0.81, "Rh 4d": 0.56}}, "structure": {"cell": {"a": 10.917, "b": 3.53, "c": 5.695, "beta": 108.83}, "sites": [["V", "2a", 0, 0, 0], ["Ni", "4i", 0.1169, 0, 0.6769], ["Ni", "4i", 0.2254, 0, 0.3322], ["Ni", "4i", 0.3293, 0, 0.9989], ["Rh", "4i", 0.4452, 0, 0.6758]], "relaxed_in": "r²SCAN", "starting_structure": "a calculated one from the Alexandria database"}, "ground_state": {"method": "r²SCAN", "program": "our DFT code", "energy_above_hull_meV_per_atom": 39, "magnetic_order": "ferrimagnetic"}, "notes_on_the_results": {"notes": ["Within 1.5 eV of the Fermi level the density of states, per eV and atom and averaged over about 0.1 eV, is highest (2.46) at the lower end of that range. Within 1.5 eV of the Fermi level it is lowest (0.65) at the upper end of that range."]}, "run_times": {"this_property": ["Our DFT code, r²SCAN single point with density of states (9 atoms, 847 k-points, 4,800-point k-mesh for the density of states, spin-polarised): 2.5 min on 16 vCPUs (AMD EPYC)."]}}